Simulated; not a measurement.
{"formula": "Ta5MoMn4", "space_group": "P4/mmm", "property": "optical response and colour of a metal", "method": {"name": "r²SCAN", "program": "dft", "known_error": "In our tests on 21 metals, its reflectance near 633 nm missed the measured one by 4 percentage points in the median, but by 19 to 28 in copper, TiN and AuAl₂, and in an earlier test by 38 in VN."}, "notes": ["The spectrum is that of independent particles, without local fields or spin–orbit coupling. The free electrons' damping isn't calculated, but taken as 0.1 eV. The transitions between bands are smeared by 0.1 eV, and their lifetimes, which would smooth peaks and dips, are left out.", "A reflectance is a flat surface's at normal incidence, and the colour is that of its mirror reflection in daylight. They and ε are means over polarisations. The film is free-standing and has that mean ε, and the sunlight is AM1.5G. The sphere is far smaller than the wavelength, and a value for a range is a mean over photon energy.", "The lowest plasmon is taken as the first energy at which ε₁ rises through zero with an ε₂ under 2, or under 5 if that zero is sharp. The strongest peak of energy loss can lie far higher. Over 8 eV ε₁ often grazes zero, so the plasmon can be many eV wide, and another zero could have counted. Its energy hasn't been tested against measurement."], "structure": {"cell": {"a": 3.079, "c": 15.462}, "sites": [["Ta", "1a", 0, 0, 0], ["Ta", "2g", 0, 0, 0.1961], ["Ta", "2g", 0, 0, 0.3928], ["Mo", "1d", 0.5, 0.5, 0.5], ["Mn", "2h", 0.5, 0.5, 0.0978], ["Mn", "2h", 0.5, 0.5, 0.2933]], "relaxed_in": "r²SCAN", "starting_structure": "a calculated one from the Alexandria database"}, "values": {"unscreened_plasma_energy_of_free_electrons_eV": 4.49, "least_unscreened_plasma_energy_over_polarisations_eV": 3.54, "polarisation_of_plasmon_and_onset": "across c", "lowest_plasmon_eV": 22.72, "interband_onset_eV": null, "reflectance_percent": {"450 nm": 60, "550 nm": 59, "633 nm": 59, "650 nm": 58}, "permittivity_at_633_nm": {"ε1": 15, "ε2": 36}, "interband_ε2": {"0.5 eV": 25, "0.75 eV": 22, "1 eV": 19, "1.25 eV": 25, "1.5 eV": 29, "2 eV": 36, "3 eV": 26, "5 eV": 17}, "colour_CIELAB": {"L*": 81, "a*": 0, "b*": 0, "C*": 0}, "sunlight_absorbed_by_an_opaque_piece_percent": 42, "daylight_through_a_10_nm_film_percent": 11, "width_of_hyperbolic_range_eV": 0.0, "absorption_of_a_small_sphere_in_water_um2_per_um3": {"400 to 700 nm": 7.7, "700 to 1350 nm": 3.1}, "mean_interband_ε2_from_800_to_2500_nm": 23}, "ground_state": {"method": "r²SCAN", "program": "dft", "energy_above_hull_meV_per_atom": 37, "magnetic_order": "none"}, "notes_on_the_results": {"notes": ["The free electrons' plasma energy is 4.49 eV (4.9 across c and 3.5 along c). The plasmon is given for light polarised across c, where the crystal conducts best. That polarisation's ε₁ first rises through zero at 0.82 eV, but with an ε₂ of 23 that is too damped to count as a plasmon. The lowest zero that is sharp, or has little loss, is the plasmon at 22.72 eV.", "Up to 8 eV, the mean ε₂ of the transitions between bands has local peaks of 36 at 2.0 eV and 20 at 4.7 eV. For light polarised across c, the ε₂ of the transitions between bands is already over 1 at 0.3 eV, the lowest energy that is looked at, so no onset is given. A clear window, in which it stays under 1 just above the plasmon, is looked for only where the plasmon lies under 5 eV.", "Between 0.5 and 5 eV, a small sphere of it in water absorbs with its most prominent peak at 4.28 eV, where its cross-section for each volume is 30 μm² per μm³ and ε is −0.81 + 14i. The sphere's plasmon needs ε₁ near −3.5 and a small ε₂.", "From 2.80 eV to 2.87 eV, ε₁ is negative for one polarisation and positive for another. But to count as hyperbolic it has to be larger in size than ε₂ in both, and no such range is 0.05 eV wide. Within that stretch it comes nearest at 2.83 eV, where ε is −0.70 + 30i across c and 0.52 + 30i along c."]}, "run_times": {"this_property": ["r²SCAN single point with independent-particle optics (10 atoms, 392 k-points, 167 bands, k·p interpolation between the k-points): 2.6 min on 4 vCPUs (AMD EPYC)."]}}